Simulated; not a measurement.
{"formula": "Sc2Fe2C3", "space_group": "C2/m", "property": "Bader charges", "method": {"name": "r²SCAN, with Bader's analysis of the density", "program": "our DFT code", "known_error": "In our tests on over 100 crystals, our DFT code's and VASP's mean charges of an element differed by 0.01 e in the median, and by about 0.3 e at most, in perchlorates, where our DFT code's match a calculation with all the electrons."}, "notes": ["Sites are numbered by element in the order of the structure's list, and are given only where an element's atoms differ by 0.05 e or more.", "A Bader charge is not an oxidation state: in a salt it's usually smaller, and in an alloy it also counts how the atoms share the space.", "Our own script averages the atoms' charges, and gives any maximum of the density on a bond between two like atoms of a non-metal or metalloid to those atoms.", "Electrons between the atoms, as in an electride, count as an atom's unless the density has a maximum there.", "The remaining notes are on the crystal's structure and ground state.", "r²SCAN puts the magnetic metals Cr, Fe and Co too low in energy beside many of their compounds, so one that has been made can seem unstable, most of all where that element is among its competing phases.", "r²SCAN can give a metal moments that are too large, or that the real one lacks, and can choose the wrong order."], "caution": "The crystal's structure or ground state is in some doubt; see the notes after the results.", "structure": {"cell": {"a": 10.523, "b": 3.159, "c": 5.329, "beta": 114.92}, "sites": [["Sc", "4i", 0.3924, 0, 0.1623], ["Fe", "4i", 0.1646, 0, 0.3257], ["C", "2a", 0, 0, 0], ["C", "4i", 0.2347, 0, 0.7177]], "relaxed_in": "r²SCAN", "starting_structure": "a calculated one, made by putting other elements into a structure from the Materials Project or the Crystallography Open Database and relaxing it with the learned potential PET-OMat"}, "values": {"mean_charges_e": {"Sc": 1.67, "Fe": 0.65, "C": -1.55}, "charges_of_unlike_sites_e": {"C1": -1.64, "C2": -1.51}, "mean_basin_volumes_Å3": {"Sc": 10.1, "Fe": 11.1, "C": 12.7}}, "ground_state": {"method": "r²SCAN", "program": "our DFT code", "energy_above_hull_meV_per_atom": 86, "magnetic_order": "antiferromagnetic"}, "notes_on_the_results": {"notes": ["The remaining notes are on the crystal's structure and ground state.", "In its magnetic order, a distortion shifts atoms by up to 0.01 Å, which is averaged out in the structure that is given."]}, "run_times": {"this_property": ["Our DFT code, r²SCAN single point with Bader charges (28 atoms, 400 k-points, spin-polarised): 88 s on 16 vCPUs (AMD EPYC)."]}}